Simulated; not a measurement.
{"series": "The asymmetric 25.9° tilt boundary about [111], (-9 16 -7)/(-1 1 0) in cubic conductors", "what_changes": "the conductor", "about": "These values are gathered from the members' own records, and the series may have further members that aren't given here. A pair of members is compared in the methods that have both. The methods disagree on it if two put it in opposite orders, each by more than any stated margin, and it's otherwise too close to tell if one is within that margin. Signs are counted likewise. A percentage is null where the mean size is within the margin. Agreement between methods doesn't show that they're right.", "quantities": [{"quantity": "the specific resistance at 300 K, in fΩ m²", "methods_and_checks": ["Plane-wave DFT, of one flat boundary in a small repeat, which r²SCAN relaxed from learned potentials' proposals. A resistance is from the Landauer transmission, and leaves out the perfect crystals' ballistic one. This method missed its lab check. As a share of what measured polycrystals show for each boundary crossed, which is itself uncertain by up to twofold, the median resistance of three to five clean general boundaries was about 110% in Al, 30% in Cu and 30% in Ni. Against less certain measurements it was about 110% in Ag, 50% in Au and 90% in Mo. In Zn the search gave too few boundaries to compare. Earlier studies by this method missed too, as real boundaries in bulk metals resisted more than the calculated ones. These energies haven't been compared with measurements."], "members": [{"member": "Cu (fcc)", "note": "In r²SCAN another form, within 0.01 J/m² of this one, resists 39% more.", "r²SCAN": 0.175, "PBEsol": 0.175, "LAK": 0.179}, {"member": "Ir (fcc)", "r²SCAN": 0.636, "PBEsol": 0.622, "LAK": 0.668, "PBEsol+SOC": 0.655}, {"member": "Rh (fcc)", "r²SCAN": 0.425, "PBEsol": 0.433, "LAK": 0.412}], "agreement": {"margin": 0.02, "all methods": {"on_each_member's_sign": {"agree": 3, "disagree": 0}, "on_each_pair's_order": {"agree": 3, "disagree": 0}}, "PBEsol against r²SCAN": {"on_each_member's_sign": {"agree": 3, "disagree": 0}, "on_each_pair's_order": {"agree": 3, "disagree": 0}, "mean_difference": -0.002, "mean_absolute_difference_as_percent_of_the_mean_size": 1.8, "mean_absolute_difference_in_changes_between_members_as_percent_of_their_mean_size": 4.8}, "LAK against r²SCAN": {"on_each_member's_sign": {"agree": 3, "disagree": 0}, "on_each_pair's_order": {"agree": 3, "disagree": 0}, "mean_difference": 0.00767, "mean_absolute_difference_as_percent_of_the_mean_size": 4.0, "mean_absolute_difference_in_changes_between_members_as_percent_of_their_mean_size": 9.8}}}, {"quantity": "the energy, in J/m²", "methods_and_checks": ["Plane-wave DFT, of one flat boundary in a small repeat, which r²SCAN relaxed from learned potentials' proposals. A resistance is from the Landauer transmission, and leaves out the perfect crystals' ballistic one. This method missed its lab check. As a share of what measured polycrystals show for each boundary crossed, which is itself uncertain by up to twofold, the median resistance of three to five clean general boundaries was about 110% in Al, 30% in Cu and 30% in Ni. Against less certain measurements it was about 110% in Ag, 50% in Au and 90% in Mo. In Zn the search gave too few boundaries to compare. Earlier studies by this method missed too, as real boundaries in bulk metals resisted more than the calculated ones. These energies haven't been compared with measurements."], "members": [{"member": "Cu (fcc)", "note": "In r²SCAN another form, within 0.01 J/m² of this one, resists 39% more.", "r²SCAN": 0.98, "PBEsol": 1.03, "RPBE": 0.8}, {"member": "Ir (fcc)", "r²SCAN": 1.97, "PBEsol": 2.14, "RPBE": 1.8}, {"member": "Rh (fcc)", "r²SCAN": 1.64, "PBEsol": 1.82, "RPBE": 1.48}], "agreement": {"margin": 0.03, "all methods": {"on_each_member's_sign": {"agree": 3, "disagree": 0}, "on_each_pair's_order": {"agree": 3, "disagree": 0}}, "PBEsol against r²SCAN": {"on_each_member's_sign": {"agree": 3, "disagree": 0}, "on_each_pair's_order": {"agree": 3, "disagree": 0}, "mean_difference": 0.133, "mean_absolute_difference_as_percent_of_the_mean_size": 8.7, "mean_absolute_difference_in_changes_between_members_as_percent_of_their_mean_size": 13.1}, "RPBE against r²SCAN": {"on_each_member's_sign": {"agree": 3, "disagree": 0}, "on_each_pair's_order": {"agree": 3, "disagree": 0}, "mean_difference": -0.17, "mean_absolute_difference_as_percent_of_the_mean_size": 11.1, "mean_absolute_difference_in_changes_between_members_as_percent_of_their_mean_size": 2.0}}}]}